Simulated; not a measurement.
{"formula": "HfS", "space_group": "I4_1md", "property": "relaxed structure and formation energy", "method": {"name": "r²SCAN", "program": "dft", "known_error": "On compounds other than oxides and halides in our tests, it missed measured formation enthalpies by 0.06 eV per atom and volumes by 1.6% on average. Its competing phases and elements may have used any of our builds. Put on one zero, their energies agreed within 0.13 meV per atom in nine of ten, but about one magnetic run in fifty ended in another state."}, "notes": ["A learned potential took the relaxation's first steps, and DFT finished it. No distortion of lower symmetry was looked for, except any that an order of spins or orbitals brings, so the crystal may be unstable against one.", "The hull is built from a list of measured and predicted phases of these elements, in the same method. Most of those were relaxed by a learned potential and then loosely by DFT, which in a few left the potential's cell as it was.", "In our tests the cohesive energies of 22 transition metals missed by 0.4 eV per atom on average, and a compound carries its elements' errors in proportion.", "The formation energy is relative to hcp Hf and orthorhombic S₈.", "With spin–orbit coupling a gap in r²SCAN is usually too narrow, so it needn't be nearer the real one than the gap without."], "caution": "Some of these results are doubtful; see the notes after them.", "structure": {"cell": {"a": 3.398, "c": 11.848}, "sites": [["Hf", "4a", 0, 0, 0], ["S", "4a", 0, 0, 0.4166]], "relaxed_in": "r²SCAN", "before_relaxation": {"source": "a calculated one from the Alexandria database", "space_group": "I4_1md", "cell": {"a": 3.405, "c": 11.869}, "sites": [["Hf", "4a", 0, 0, 0], ["S", "4a", 0, 0, 0.4166]]}}, "values": {"formation_energy_eV_per_atom": -1.662, "energy_above_hull_meV_per_atom": 26, "cohesive_energy_eV_per_atom": 6.32, "band_gap_eV": 0.15, "gap_is_direct": false, "least_direct_gap_eV": 0.19, "density_g_per_cm3": 10.22, "volume_Å3_per_atom": 17.1, "magnetic_order": "none", "formation_energy_with_spin_orbit_eV_per_atom": -1.66, "band_gap_with_spin_orbit_eV": 0.0, "states_at_fermi_level_with_spin_orbit_per_eV_per_atom": 0.004, "dimensions_of_bonding": 3, "is_polar": true, "nearest_neighbours_Å": {"Hf–S": 2.6}, "neighbours": {"Hf": "6 S at 2.60 Å and 8 Hf (4 at 3.40 and 4 at 3.41 Å) [HfS₆ trigonal prism]", "S": "6 Hf at 2.60 Å"}, "lowest_mixture_of_other_formulas": [{"formula": "Hf2S3", "space_group": "Cc", "share_of_atoms": 0.625, "formation_energy_eV_per_atom": -1.762, "structure_is_by_analogy": true}, {"formula": "Hf2S", "space_group": "P6_3/mmc", "share_of_atoms": 0.375, "formation_energy_eV_per_atom": -1.17, "structure_is_from": "the Materials Project"}], "energy_above_that_mixture_meV_per_atom": -122}, "notes_on_the_results": {"notes": ["The values with spin–orbit coupling rest on a further run, with no atom moved. All the others leave it out. The states at the Fermi level that it has with the coupling are averaged over about 0.1 eV, and the mesh of k-points doesn't resolve so few.", "With a gap as narrow as this crystal's, r²SCAN can put the wrong valley lowest, as it does in Ge.", "Through its 6 S, Hf shares faces with 2 Hf, edges with 6 Hf, and corners with 12 Hf (Hf–S–Hf 135 to 136°).", "The crystal lies 26 meV per atom above another structure of this formula, one from the Materials Project in space group P-6m2. That structure has a formation energy of −1.689 eV per atom and 17.1 Å³ per atom, and is listed with 2 atoms in its primitive cell. On its own mesh of k-points, that structure's gap is zero in r²SCAN.", "No moments survive from a start with parallel spins.", "The band gap is indirect, from a point near k = (0.31, 0, 1) to a point near k = (0.36, 0, 1). At their nearest, the two edges' k-points lie 0.09 Å⁻¹ apart. The least direct gap lies at a point near k = (0.31, 0, 1). Here k is in the reciprocal axes of the conventional cell.", "With spin–orbit coupling it has no gap, as the valence and conduction bands touch.", "In r²SCAN, a gap as narrow as this crystal's is often half the real one, or less."]}, "run_times": {"relaxation_and_ground_state": ["The learned potential PET-MAD, first guess at the structure, which DFT may not use (4 atoms): 13 s on 4 vCPUs (AMD EPYC).", "r²SCAN single point, 5 runs (4 atoms): from 5 s (200 k-points, spin-polarised, light settings) to 7 s (512 k-points) on 4 vCPUs (AMD EPYC), summing to 31 s.", "r²SCAN relaxation (4 atoms, 288 k-points, 4 steps): 9 s on 4 vCPUs (AMD EPYC).", "r²SCAN single point with band energies, 5 runs (4 atoms, 400 k-points): from 6 s (bands at 28 k-points) to 13 s (bands at 173 k-points) on 4 vCPUs (AMD EPYC), summing to 41 s.", "r²SCAN+SOC single point with band energies (4 atoms, 200 k-points, bands at 13 k-points): 14 s on 4 vCPUs (AMD EPYC).", "r²SCAN+SOC single point with density of states (4 atoms, 3,087 k-points): 46 s on 16 vCPUs (AMD EPYC).", "Together these used 19 vCPU-minutes."]}}